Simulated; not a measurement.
{"formula": "PdP2", "space_group": "C2/c", "property": "effective masses", "method": {"name": "r²SCAN without spin–orbit coupling or phonons, as the bare bands' conductivity masses, averaged over each edge's carriers at 300 K", "program": "The DFT code and BoltzTraP2 26.3.1"}, "notes": ["A carrier's mass is the harmonic mean over directions.", "The distance to the next band is the least at one k-point, among the states within 0.1 eV of the edge.", "Coordinates of k are in the reciprocal axes of the conventional cell."], "caution": "Some of these results are doubtful; see the notes after them.", "structure": {"cell": {"a": 6.895, "b": 5.864, "c": 5.887, "beta": 121.67}, "sites": [["Pd", "4c", 0.25, 0.25, 0], ["P", "8f", 0.1862, 0.1241, 0.334]], "relaxed_in": "r²SCAN", "starting_structure": "a calculated one from the Materials Project"}, "values": {"electron_mass_mₑ": 0.21, "electron_masses_by_direction_mₑ": {"at 9° from a": 0.1, "at 9° from the normal to the ab plane": 0.29, "along b": 1.5}, "electron_density_of_states_mass_mₑ": 0.54, "effective_density_of_conduction_states_at_300_K_per_cm3": 9.9e+18, "conduction_bottom_at": "near k = (0.53, 0, −0.68)", "distance_to_the_next_conduction_band_eV": 0.76, "hole_mass_mₑ": 0.71, "hole_masses_by_direction_mₑ": {"at 29° from the normal to the ab plane": 0.39, "along b": 0.66, "at 29° from a": 7.3}, "hole_density_of_states_mass_mₑ": 2.5, "effective_density_of_valence_states_at_300_K_per_cm3": 9.8e+19, "valence_top_at": "near k = (0.07, 0.36, −0.06)", "distance_to_the_next_valence_band_eV": 0.78}, "ground_state": {"method": "r²SCAN", "program": "dft", "energy_above_hull_meV_per_atom": 0, "magnetic_order": "none"}, "notes_on_the_results": {"notes": ["The gap of these bands, 0.56 eV, is well under HSE06's with spin–orbit coupling, 0.99, so a light band's mass is probably too light.", "The remaining notes are on the crystal's structure and ground state.", "At its size, the gap in r²SCAN is typically 20 to 40% too narrow, by our tests, and can be under half the real one."], "on_the_method": {"known_error": "These bands' gap is far from HSE06's, which our tests don't cover, and a light band's mass can then be off by a factor of two or more."}}, "run_times": {"this_property": ["r²SCAN single point with band energies, 6 runs (6 atoms, 216 k-points): from 4 s (bands at 2 k-points) to 17 s (bands at 320 k-points) on 4 vCPUs, summing to 58 s.", "BoltzTraP2, band interpolation and Boltzmann transport (6 atoms, 2 bands, 648 irreducible k-points): 8 s on 4 vCPUs (Intel Xeon).", "Together these used 4.4 vCPU-minutes."]}}